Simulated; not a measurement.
{"formula": "CuAmBr6", "space_group": "C2/m", "property": "relaxed structure and formation energy", "method": {"name": "r²SCAN+rVV10", "program": "dft", "known_error": "On compounds of Pa to Cm in our tests, with or without rVV10, it missed over 50 measured formation enthalpies by 0.07 to 0.08 eV per atom and 147 volumes by 2.2% on average."}, "notes": ["DFT took every step of the relaxation. No distortion of lower symmetry was looked for, except any that an order of spins or orbitals brings, so the crystal may be unstable against one.", "The values with spin–orbit coupling rest on a further run, with no atom moved and the spins started along c. All the others leave it out. With Pa to Cm we haven't tested the coupling's effect on the formation energy against measurement, and it can differ much between functionals and between programs.", "The hull is built from a list of measured and predicted phases of these elements, in the same method. Most of those were relaxed by a learned potential and then loosely by DFT, which in a few left the potential's cell as it was.", "In our tests the cohesive energies of 22 transition metals missed by 0.4 eV per atom on average, and a compound carries its elements' errors in proportion.", "In our tests the cohesive energies of Th to Cm missed by up to 1 eV per atom.", "The density takes Am's mass number as 243.", "A label such as Br1 counts that element's sites, in the structure's order.", "Our list of phases has no other structure of this formula, so none was compared.", "Nearly all the compounds of Am from which the hull is built are copies of like elements' compounds, so a missing competing phase is likelier than usual.", "r²SCAN binds monovalent Cu in halides too weakly against divalent Cu and the metal, by 0.3 to 0.5 eV for each Cu atom in our tests against measurement. So it makes the real CuCl, CuBr and CuI unstable, and halides with less Cu too stable.", "A partly filled 5f shell has several states in r²SCAN, and a calculation can end in one that is up to 0.1 eV per atom above the lowest, with another gap and another ranking of the magnetic orders. In our tests against measurement, r²SCAN bound trivalent americium too weakly, by about 0.8 eV for each Am atom, and tetravalent by 0.4. So it can make americium divalent where it really isn't.", "The moments on americium are the spins alone, without the orbital moment. In trivalent americium, the usual kind, the orbital moment cancels the spin, so americium may really have no moment.", "Americium has no stable isotope, so this crystal is radioactive.", "Its two gaps alone don't show whether spin–orbit coupling has inverted the bands.", "Without a U, r²SCAN+rVV10 can turn an insulating oxide or halide with moments into a metal.", "r²SCAN+rVV10 can give a metal moments that are too large, or that the real one lacks, and can choose the wrong order."], "caution": "Some of these results are doubtful; see the notes after them.", "values": {"formation_energy_eV_per_atom": -0.985, "energy_above_hull_meV_per_atom": 94, "cohesive_energy_eV_per_atom": 2.94, "band_gap_eV": 0.0, "states_at_fermi_level_per_eV_per_atom": 0.2, "unenhanced_sommerfeld_coefficient_mJ_per_K2_per_mol_of_atoms": 0.48, "density_g_per_cm3": 5.45, "volume_Å3_per_atom": 29.93, "magnetic_order": "ferrimagnetic", "kind_of_order_is_decided_in_this_method": false, "net_moment_μB_per_formula_unit": 4.0, "formation_energy_with_spin_orbit_eV_per_atom": -1.016, "band_gap_with_spin_orbit_eV": 0.05, "dimensions_of_bonding": 2, "is_polar": false, "nearest_neighbours_Å": {"Cu–Br": 2.46, "Am–Br": 2.71}, "neighbours": {"Cu": "6 Br (4 at 2.46 and 2 at 2.86 Å) [CuBr₆ octahedron, uneven bonds]", "Am": "6 Br (2 at 2.71 and 4 at 2.82 Å) [AmBr₆ octahedron, angles 78 to 102°]", "Br1": "1 Am at 2.71 Å and 1 Cu at 2.86 Å", "Br2": "1 Cu at 2.46 Å and 1 Am at 2.82 Å"}, "shortest_distances_of_other_pairs_Å": {"Cu–Am": 3.89}, "lowest_mixture_of_other_formulas": [{"formula": "AmBr3", "space_group": "Cmcm", "share_of_atoms": 0.5, "formation_energy_eV_per_atom": -1.842, "structure_is_by_analogy": true}, {"formula": "CuBr2", "space_group": "C2/m", "share_of_atoms": 0.375, "formation_energy_eV_per_atom": -0.422, "structure_is_from": "the Materials Project"}, {"formula": "Br2", "share_of_atoms": 0.125}], "energy_above_that_mixture_meV_per_atom": 94}, "structure": {"cell": {"a": 6.928, "b": 11.08, "c": 6.643, "beta": 110.1}, "sites": [["Cu", "2a", 0, 0, 0], ["Am", "2d", 0, 0.5, 0.5], ["Br", "4i", 0.2589, 0, 0.7456], ["Br", "8j", 0.2097, 0.1602, 0.2285]], "relaxed_in": "r²SCAN+rVV10", "before_relaxation": {"source": "a guess, made by putting other elements into a known structure and scaling its cell", "space_group": "C2/m", "cell": {"a": 7.076, "b": 12.774, "c": 7.069, "beta": 114.59}, "sites": [["Cu", "2a", 0, 0, 0], ["Am", "2d", 0, 0.5, 0.5], ["Br", "4i", 0.2769, 0, 0.7244], ["Br", "8j", 0.2446, 0.1527, 0.2449]]}}, "notes_on_the_results": {"notes": ["The states at the Fermi level are averaged over about 0.1 eV. Its bands overlap so little that this average may be what gives it most of them, so they and the Sommerfeld coefficient are only rough.", "Through its 6 Br, Cu shares edges with 2 Am, and corners with 2 Am. Through its 6 Br, Am shares edges with 2 Cu, and corners with 2 Cu.", "The strongest bonds, judged by their lengths, form layers, and the shortest contact between those is Br–Br at 3.77 Å.", "The formation energy is relative to fcc Cu, double hcp Am (antiferromagnetic in r²SCAN+rVV10, unlike the real metal) and solid Br₂.", "The magnetic order is undecided, since the lowest states are too close to rank with confidence.", "Any gap is under 0.05 eV, as the valence and conduction bands touch or nearly do. They are at most 0.03 eV apart. r²SCAN puts the filled 5f levels of americium too high and the empty ones too low, which can close a gap, and then makes its magnetic order unreliable."]}, "run_times": {"relaxation_and_ground_state": ["r²SCAN+rVV10 single point, 8 runs (8 atoms, spin-polarised): from 1.7 min (84 k-points, light settings) to 2.0 min (96 k-points, light settings) on 4 vCPUs (Intel Xeon), summing to 14 min.", "r²SCAN+rVV10 single point, 11 runs (spin-polarised, light settings): from 40 s (8 atoms, 128 k-points) to 2.4 min (16 atoms, 32 k-points) on 16 vCPUs (Intel Xeon), summing to 13 min.", "r²SCAN+rVV10 relaxation, 5 runs (spin-polarised): from 2.0 min (8 atoms, 180 k-points, 2 steps) to 9.4 min (8 atoms, 135 k-points, 14 steps) on 16 vCPUs (Intel Xeon), summing to 23 min.", "r²SCAN+rVV10 single point with band energies, 5 runs (8 atoms, 448 k-points, spin-polarised): from 65 s (bands at 15 k-points) to 2.0 min (bands at 284 k-points) on 16 vCPUs (Intel Xeon), summing to 7.8 min.", "r²SCAN+rVV10 single point with density of states (8 atoms, 84 k-points, 672-point k-mesh for the density of states, spin-polarised): 46 s on 16 vCPUs (Intel Xeon).", "r²SCAN+rVV10+SOC single point with density of states (8 atoms, 84 k-points, 672-point k-mesh for the density of states): 3.4 min on 16 vCPUs (Intel Xeon).", "r²SCAN+rVV10+SOC single point with band energies, 2 runs (8 atoms, 84 k-points): 2.7 min (bands at 20 k-points) and 5.5 min (with a search for the band edges over many further k-points) on 16 vCPUs (Intel Xeon).", "Together these used 16 vCPU-hours."]}}